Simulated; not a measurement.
{"formula": "Sr3SbAs2", "space_group": "P-62m", "property": "spin–orbit splittings at the band edges", "method": {"name": "r²SCAN with spin–orbit coupling", "program": "dft", "known_error": "In our tests on 11 semiconductors with no atom heavier than tellurium, r²SCAN's split-off energies were typically 5% under the measured ones (in Carrier and Wei, arXiv:cond-mat/0403409), while its gaps are usually too narrow, and its spin splittings have had only one test against measurement (Sakano et al., arXiv:1205.3005)."}, "notes": ["The bands, and so the gap, were made self-consistent with spin–orbit coupling, with no atom moved."], "caution": "The crystal's structure or ground state is in some doubt; see the notes after the results.", "structure": {"cell": {"a": 8.464, "c": 6.338}, "sites": [["Sr", "3f", 0.33, 0, 0], ["Sr", "3g", 0.6367, 0, 0.5], ["Sb", "2e", 0, 0, 0.2763], ["As", "4h", "1/3", "2/3", 0.2057]], "relaxed_in": "r²SCAN+rVV10", "starting_structure": "a calculated one from the Open Quantum Materials Database"}, "values": {"r²SCAN_gap_without_the_coupling_eV": 0.09, "r²SCAN_gap_with_the_coupling_eV": 0.0}, "ground_state": {"method": "r²SCAN+rVV10", "program": "dft", "energy_above_hull_meV_per_atom": 21, "magnetic_order": "none"}, "notes_on_the_results": {"notes": ["With the coupling any gap is under 0.05 eV in this functional, so there are no band edges to tell of.", "HSE06 with the coupling keeps a gap, of 0.21 eV.", "The remaining notes are on the crystal's structure and ground state.", "In r²SCAN+rVV10, a gap as narrow as this crystal's is often half the real one, or less."]}, "run_times": {"this_property": ["r²SCAN single point, 2 runs (12 atoms): 12 s (36 k-points) and 35 s (288 k-points) on 4 vCPUs (AMD EPYC).", "r²SCAN single point with band energies (12 atoms, 150 k-points, bands at 78 k-points): 19 s on 16 vCPUs (AMD EPYC).", "r²SCAN single point with band energies (12 atoms, 150 k-points, bands at 12 k-points): 30 s on 4 vCPUs (AMD EPYC).", "r²SCAN+SOC single point with band energies (12 atoms, 96 k-points, with a search for the band edges over many further k-points): 38 s on 16 vCPUs (AMD EPYC).", "Together these used 20 vCPU-minutes."]}}